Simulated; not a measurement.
{"formula": "Fr2RbScCl6", "space_group": "Fm-3m", "property": "spin–orbit splittings at the band edges", "method": {"name": "r²SCAN with spin–orbit coupling", "program": "dft", "known_error": "In our tests on 11 semiconductors with no atom heavier than tellurium, r²SCAN's split-off energies were typically 5% under the measured ones (in Carrier and Wei, arXiv:cond-mat/0403409), while its gaps are usually too narrow, and its spin splittings have had only one test against measurement (Sakano et al., arXiv:1205.3005)."}, "notes": ["The bands, and so the gap, were made self-consistent with spin–orbit coupling, with no atom moved.", "The crystal has an inversion, which with time reversal keeps every level twofold, so no band's spins are split.", "The remaining notes are on the crystal's structure and ground state.", "Nearly all the compounds of Fr from which the hull is built are copies of like elements' compounds, so a missing competing phase is likelier than usual.", "The gap of a halide in r²SCAN+rVV10 is typically 25 to 35% too narrow, by our tests."], "values": {"r²SCAN_gap_without_the_coupling_eV": 4.61, "r²SCAN_gap_with_the_coupling_eV": 4.58, "valence_top_at": "Γ", "conduction_bottom_at": "X", "valence_spin_splitting_meV": 0, "valence_spin_splitting_coefficient_α_eV_Å": 0, "conduction_spin_splitting_meV": 0, "conduction_spin_splitting_coefficient_α_eV_Å": 0}, "structure": {"cell": {"a": 11.061}, "sites": [["Fr", "8c", 0.25, 0.25, 0.25], ["Rb", "4a", 0, 0, 0], ["Sc", "4b", 0.5, 0.5, 0.5], ["Cl", "24e", 0.276, 0, 0]], "relaxed_in": "r²SCAN+rVV10", "starting_structure": "a guess, made by putting other elements into another crystal's structure, with its cell estimated from like compounds, by learned potentials and a fit to DFT's volumes"}, "ground_state": {"method": "r²SCAN+rVV10", "program": "dft", "energy_above_hull_meV_per_atom": 6, "magnetic_order": "none"}, "notes_on_the_results": {"notes": ["Without the coupling, the valence edge at Γ is a threefold level. With it, the second pair of levels there lies under 1 meV lower than the first, and the third 63 meV lower. The closest fit to one threefold level has a split-off energy of 63 meV. That doesn't count as a value, since without the coupling another level lies only 226 meV beyond it, and may be among those pairs.", "Without the coupling, the conduction edge at X has three levels within 275 meV. With it, the second pair of levels there lies 266 meV higher than the first, and the third 284 meV higher. The closest fit to one threefold level has a split-off energy of 26 meV. That doesn't count as a value, since unrelated levels can fit so small an energy by chance."]}, "run_times": {"this_property": ["r²SCAN single point, 2 runs (10 atoms): 6 s (5×5×5 k-mesh) and 7 s (3×3×3 k-mesh) on 4 vCPUs.", "r²SCAN single point with band energies, 2 runs (10 atoms, 3×3×3 k-mesh): 9 s (bands at 5 k-points) and 14 s (bands at 21 k-points) on 4 vCPUs (Intel Xeon).", "r²SCAN+SOC single point with band energies (10 atoms, 3×3×3 k-mesh, with a search for the band edges over many further k-points): 70 s on 16 vCPUs (Intel Xeon).", "Together these used 21 vCPU-minutes."]}}